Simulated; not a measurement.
{"formula": "HfTe3", "space_group": "P2_1/m", "property": "one free layer's structure and bands, and the energy to peel it off the crystal", "method": {"name": "r²SCAN+rVV10", "program": "dft", "known_error": "In our tests its exfoliation energies lay within the wide scatter of measurements for three crystals and 35% under the one measurement for a fourth, and of gapless layers only graphene has been compared, whose work function it put 0.3 eV too low."}, "notes": ["The layer's values leave out spin–orbit coupling.", "The shortest contact between the crystal's layers is Te–Te.", "The layer was relaxed with about 14 Å of vacuum between its images, keeping its symmetry, and wasn't tested for distortions or unstable vibrations. Its cell is converged to about 0.3% by its stress, with any steps made between relaxations in fixed cells.", "The space group and the ground state are the bulk crystal's, as are the sizes of the errors in the later notes, though their warnings about the method hold for the layer too."], "structure": {"free_layer": {"layer_group_in_its_standard_setting": "pmmn", "cell": {"a": 3.911, "b": 5.89, "gamma": 90.0}, "columns": ["element", "x", "y", "height_Å"], "atoms": [["Hf", 0.75, 0.25, -1.69], ["Hf", 0.25, 0.75, 1.69], ["Te", 0.25, 0.0091, -3.363], ["Te", 0.25, 0.4909, -3.363], ["Te", 0.75, 0.75, -0.513], ["Te", 0.25, 0.25, 0.513], ["Te", 0.75, 0.5091, 3.363], ["Te", 0.75, 0.9909, 3.363]], "relaxed_in": "r²SCAN+rVV10"}, "bulk_crystal": {"cell": {"a": 5.891, "b": 3.918, "c": 10.19, "beta": 98.04}, "sites": [["Hf", "2e", 0.2102, 0.25, 0.3334], ["Te", "2e", 0.0718, 0.25, 0.8291], ["Te", "2e", 0.5926, 0.25, 0.8346], ["Te", "2e", 0.7367, 0.25, 0.4487]], "relaxed_in": "r²SCAN+rVV10", "starting_structure": "a calculated one from the Materials Project"}}, "values": {"exfoliation_energy_meV_per_Å2": 23.6, "exfoliation_energy_meV_per_atom": 68, "layer_band_gap_eV": 0.0, "layer_states_at_fermi_level_per_eV_per_atom": 0.33, "layer_work_function_eV": 5.11, "layer_magnetic_order": "none", "layer_thickness_between_outermost_nuclei_Å": 6.73, "layer_strain_when_freed_percent": {"least": -0.2, "greatest": 0.0}, "layer_spacing_in_the_crystal_Å": 10.09, "shortest_contact_between_layers_Å": 4.17}, "ground_state": {"method": "r²SCAN+rVV10", "program": "dft", "energy_above_hull_meV_per_atom": 13, "magnetic_order": "none"}, "run_times": {"this_property": ["r²SCAN+rVV10 single point, 8 runs (8 atoms): from 10 s (140 k-points, cell with vacuum) to 86 s (980 k-points) on 16 vCPUs, summing to 5.3 min.", "r²SCAN+rVV10 single point (8 atoms, 140 k-points, cell with vacuum): 38 s on 4 vCPUs (AMD EPYC).", "r²SCAN+rVV10 relaxation in a fixed cell, 4 runs (8 atoms, 140 k-points, cell with vacuum): from 54 s (6 steps) to 2.0 min (4 steps) on 16 vCPUs, summing to 6.4 min.", "r²SCAN+rVV10 single point with band energies (8 atoms, 140 k-points, bands at 117 k-points, cell with vacuum): 41 s on 16 vCPUs (AMD EPYC).", "Together these used 3.4 vCPU-hours."]}}